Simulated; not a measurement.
{"formula": "VRhZn", "space_group": "P4/nmm", "property": "relaxed structure and formation energy", "method": {"name": "r²SCAN", "program": "dft", "known_error": "On alloys and other crystals with few anions or none in our tests, it missed measured formation enthalpies by 0.05 eV per atom and volumes by 1.5% on average. Its competing phases and elements may have used any of our builds. Put on one zero, their energies agreed within 0.13 meV per atom in nine of ten, but about one magnetic run in fifty ended in another state."}, "notes": ["A learned potential took the relaxation's first steps, and DFT finished it. No distortion of lower symmetry was looked for, except any that an order of spins or orbitals brings, so the crystal may be unstable against one.", "The hull is built from a list of measured and predicted phases of these elements, in the same method. Most of those were relaxed by a learned potential and then loosely by DFT, which in a few left the potential's cell as it was.", "In our tests the cohesive energies of 22 transition metals missed by 0.4 eV per atom on average, and a compound carries its elements' errors in proportion.", "The states at the Fermi level are averaged over about 0.1 eV.", "The formation energy is relative to bcc V, fcc Rh and hcp Zn.", "Our list of phases has no other structure of this formula, so none was compared."], "structure": {"origin_choice": 2, "cell": {"a": 2.972, "c": 9.097}, "sites": [["V", "2c", 0.25, 0.25, 0.0837], ["Rh", "2c", 0.25, 0.25, 0.7579], ["Zn", "2c", 0.25, 0.25, 0.4162]], "relaxed_in": "r²SCAN", "before_relaxation": {"source": "a guess, made by putting other elements into another crystal's structure, and relaxing or resizing it with learned potentials", "space_group": "P4/nmm", "origin_choice": 2, "cell": {"a": 2.972, "c": 9.129}, "sites": [["V", "2c", 0.25, 0.25, 0.0834], ["Rh", "2c", 0.25, 0.25, 0.7576], ["Zn", "2c", 0.25, 0.25, 0.4161]]}}, "values": {"formation_energy_eV_per_atom": -0.422, "energy_above_hull_meV_per_atom": 6, "cohesive_energy_eV_per_atom": 4.28, "band_gap_eV": 0.0, "states_at_fermi_level_per_eV_per_atom": 0.47, "unenhanced_sommerfeld_coefficient_mJ_per_K2_per_mol_of_atoms": 1.11, "density_g_per_cm3": 9.06, "volume_Å3_per_atom": 13.39, "magnetic_order": "none", "dimensions_of_bonding": 3, "is_polar": false, "nearest_neighbours_Å": {"V–Rh": 2.55, "Zn–Zn": 2.6}, "neighbours": {"V": "5 Rh (4 at 2.55 and 1 at 2.96 Å), 8 V (4 at 2.60 and 4 at 2.97 Å) and 1 Zn at 3.02 Å", "Rh": "5 V (4 at 2.55 and 1 at 2.96 Å), 4 Zn at 2.63 Å and 4 Rh at 2.97 Å", "Zn": "8 Zn (4 at 2.60 and 4 at 2.97 Å), 4 Rh at 2.63 Å and 1 V at 3.02 Å"}, "lowest_mixture_of_other_formulas": [{"formula": "V3Rh", "space_group": "Pm-3n", "share_of_atoms": 0.381, "formation_energy_eV_per_atom": -0.365, "structure_is_from": "the Materials Project"}, {"formula": "Rh2Zn5", "space_group": "Pbam", "share_of_atoms": 0.333, "formation_energy_eV_per_atom": -0.411, "structure_is_by_analogy": true}, {"formula": "VRh3Zn2", "space_group": "Cmmm", "share_of_atoms": 0.286, "formation_energy_eV_per_atom": -0.531, "structure_is_by_analogy": true}], "energy_above_that_mixture_meV_per_atom": 6}, "notes_on_the_results": {"notes": ["The relaxed crystal is itself among the listed phases, one built by analogy with a form of VCoZn.", "No lower state came from starting with parallel or opposed spins."]}, "run_times": {"relaxation_and_ground_state": ["The learned potential PET-OMat, first guess at the structure, which DFT may not use (6 atoms): 9 s on 4 vCPUs (AMD EPYC).", "r²SCAN single point, 10 runs: from 6 s (6 atoms, 588 k-points, light settings) to 24 s (12 atoms, 392 k-points, spin-polarised, light settings) on 4 vCPUs (AMD EPYC), summing to 2.0 min.", "r²SCAN single point, 2 runs (12 atoms, spin-polarised, light settings): 11 s (294 k-points) and 20 s (300 k-points) on 16 vCPUs (AMD EPYC).", "r²SCAN relaxation (6 atoms, 486 k-points, 6 steps): 9 s on 4 vCPUs (AMD EPYC).", "r²SCAN single point with band energies (6 atoms, 588 k-points, bands at 247 k-points): 12 s on 4 vCPUs (AMD EPYC).", "Together these used 18 vCPU-minutes."]}}